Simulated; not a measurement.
{"formula": "KMgBO3", "space_group": "P2_13", "property": "Seebeck coefficient against doping and temperature", "of": {"carriers": "electrons"}, "method": {"name": "Boltzmann equation at a constant relaxation time, on r²SCAN's bands with spin–orbit coupling", "program": "The DFT code and BoltzTraP2 26.3.1", "known_error": "In our only tests with gaps over 1 eV in r²SCAN, on three oxides and TiCoSb, whose gaps reach 2.2 eV, it fell short of all 14 measured coefficients, typically by a third."}, "notes": ["BoltzTraP2 interpolated the bands from 50 k-points that symmetry leaves distinct, and misses further points near the edges by about 2 meV.", "Each mass is that of one parabolic band with as many electrons and the same conductivity or Seebeck coefficient.", "While one sign of carrier conducts, the coefficient depends on how the relaxation time changes with energy, and not on its length. The second set of values has scattering in proportion to the density of states, which in doped crystals missed measurements by more, nearly always falling short, and sometimes had the wrong sign.", "The highest power factor is sought among the dopings of 10¹⁷ to 10²¹ per cm³ that give the coefficient the carriers' own sign, and leave the Fermi level within 0.5 eV of the gap.", "Doping only moves the Fermi level in the static crystal's bands, which is crude at 10²¹ per cm³. Phonon drag and polarons are left out, and whether the crystal can be so doped or so heated isn't calculated.", "The remaining notes are on the crystal's structure and ground state.", "The gap in r²SCAN is typically 20 to 30% too narrow, by our tests."], "caution": "Some of these results are doubtful; see the notes after them.", "structure": {"cell": {"a": 6.813}, "sites": [["K", "4a", 0.1152, 0.1152, 0.1152], ["Mg", "4a", 0.3939, 0.3939, 0.3939], ["B", "4a", 0.8444, 0.8444, 0.8444], ["O", "12b", 0.0047, 0.3345, 0.7891]], "relaxed_in": "r²SCAN", "starting_structure": "a measured one from the Crystallography Open Database"}, "values": {"net_doping_per_cm3": [1e+18, 1e+19, 1e+20, 1e+21], "seebeck_coefficient_microvolt_per_K": {"300 K": [-413, -222, -74, null], "600 K": [-504, -308, -132, null], "900 K": [-557, -360, -175, null]}, "seebeck_coefficient_with_scattering_by_density_of_states_microvolt_per_K": {"300 K": [-364, -178, -49, null], "600 K": [-456, -261, -95, null], "900 K": [-508, -312, -132, null]}, "conductivity_over_relaxation_time_1e18_per_ohm_m_s": {"300 K": [0.052, 0.51, 5.0, null], "600 K": [0.05, 0.5, 4.9, null], "900 K": [0.049, 0.49, 4.8, null]}, "fermi_level_above_the_conduction_band_bottom_eV": {"300 K": [-0.06, 0.01, 0.14, null], "600 K": [-0.17, -0.05, 0.12, null], "900 K": [-0.31, -0.13, 0.1, null]}, "conductivity_mass_in_electron_masses": {"300 K": [0.55, 0.55, 0.57, null], "600 K": [0.56, 0.56, 0.58, null], "900 K": [0.57, 0.58, 0.59, null]}, "seebeck_mass_in_electron_masses": {"300 K": [0.54, 0.54, 0.55, null], "600 K": [0.54, 0.54, 0.55, null], "900 K": [0.55, 0.55, 0.55, null]}, "highest_power_factor_over_relaxation_time_1e10_W_per_m_K2_s": {"300 K": 3.0, "600 K": 8.5, "900 K": 15}, "doping_at_that_power_factor_per_cm3": {"300 K": 4e+19, "600 K": 1e+20, "900 K": 2e+20}, "seebeck_coefficient_at_that_power_factor_microvolt_per_K": {"300 K": -130, "600 K": -132, "900 K": -137}, "gap_of_these_bands_eV": 5.13}, "ground_state": {"method": "r²SCAN", "program": "dft", "energy_above_hull_meV_per_atom": 1, "magnetic_order": "none"}, "notes_on_the_results": {"notes": ["The bands have a gap of 5.13 eV, against a gap of 5.14 eV without spin–orbit coupling.", "Within 0.3 eV of their bottom, the conduction bands have minima at Γ (one valley).", "A null Seebeck coefficient at one doping is where the Fermi level would lie over 0.5 eV beyond the gap, which wasn't calculated."]}, "run_times": {"this_property": ["r²SCAN+SOC single point with band energies, 3 runs (24 atoms, 32 k-points): from 12 s (bands at 7 k-points) to 42 s (bands at 56 k-points) on 16 vCPUs (AMD EPYC), summing to 68 s.", "BoltzTraP2, band interpolation and Boltzmann transport (24 atoms, 38 bands, 50 irreducible k-points): 7 s on 4 vCPUs (Intel Xeon).", "BoltzTraP2, band interpolation and search for valleys (24 atoms, 38 bands, 50 irreducible k-points): 3 s on 4 vCPUs (Intel Xeon).", "Together these used 19 vCPU-minutes."]}}